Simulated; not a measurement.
{"formula": "Hf2Co", "space_group": "Fd-3m", "property": "plasma frequency and Fermi velocity", "method": {"name": "r²SCAN", "program": "The DFT code and BoltzTraP2 26.3.1", "known_error": "In our tests on 28 metals, its plasma frequencies missed the measured ones by 13% in the median and were mostly too high, most of all in the magnets Fe and FeSn, at 1.7 and 2.6 times the measured."}, "notes": ["BoltzTraP2 interpolated the bands from 328 irreducible k-points. The sums over the Fermi surface are at 300 K, without spin–orbit coupling. The plasma frequency is Drude's, unscreened. All electrons are taken to have one mean free path λ, which isn't calculated. Correlations that make electrons heavier are left out.", "The remaining notes are on the crystal's structure and ground state.", "A real form can lie above another if it is made at high pressure or temperature. DFT can also misrank two forms, as r²SCAN puts rutile above anatase, and hcp Co above bcc.", "r²SCAN puts the magnetic metals Cr, Fe and Co too low in energy beside many of their compounds, so one that has been made can seem unstable, most of all where that element is among its competing phases."], "structure": {"origin_choice": 2, "cell": {"a": 11.963}, "sites": [["Hf", "16c", 0, 0, 0], ["Hf", "48f", 0.4372, 0.125, 0.125], ["Co", "32e", 0.2223, 0.2223, 0.2223]], "relaxed_in": "r²SCAN", "starting_structure": "a calculated one from the Materials Project"}, "values": {"plasma_frequency_eV": 1.95, "rms_fermi_velocity_1e5_m_per_s": 1.87, "resistivity_times_mean_free_path_1e-16_ohm_m2": 25.7}, "ground_state": {"method": "r²SCAN", "program": "dft", "energy_above_hull_meV_per_atom": 85, "magnetic_order": "none"}, "notes_on_the_results": {"notes": ["On their own k-mesh, these sums have 0.74 states per eV and atom at the Fermi level.", "The remaining notes are on the crystal's structure and ground state.", "Another structure of this formula, one built by analogy in space group I4/mcm, lies 14 meV per atom below the crystal."]}, "run_times": {"this_property": ["r²SCAN single point with band energies, 9 runs (24 atoms, 5×5×5 k-mesh): from 15 s (bands at 16 k-points) to 2.1 min (bands at 320 k-points) on 16 vCPUs (AMD EPYC), summing to 12 min.", "BoltzTraP2, band interpolation and Boltzmann transport, 5 runs (24 atoms, 12 bands): from 3 s (16 irreducible k-points) to 9 s (328 irreducible k-points) on 4 vCPUs (AMD EPYC), summing to 23 s.", "Together these used 3.2 vCPU-hours."]}}